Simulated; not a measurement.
{"formula": "AcMgAgP2", "space_group": "P3m1", "property": "band gap", "method": {"name": "HSE06, without phonons or spin–orbit coupling, but for the values that name the coupling", "program": "dft", "known_error": "In our tests on 80 compounds of Cu or Ag, HSE06 missed the measured gap by 0.35 eV on average, and was usually too narrow."}, "notes": ["The change that spin–orbit coupling makes to the gap is from HSE06 made self-consistent with it."], "structure": {"cell": {"a": 4.348, "c": 7.166}, "sites": [["Ac", "1a", 0, 0, 0], ["Mg", "1b", "1/3", "2/3", 0.4037], ["Ag", "1c", "2/3", "1/3", 0.6499], ["P", "1b", "1/3", "2/3", 0.7619], ["P", "1c", "2/3", "1/3", 0.2733]], "relaxed_in": "r²SCAN", "starting_structure": "a calculated one, made by putting other elements into a structure from the Materials Project or the Crystallography Open Database and relaxing it with the learned potential PET-OMat"}, "values": {"band_gap_eV": 1.37, "gap_type": "indirect", "valence_top_at": "Γ", "conduction_bottom_at": "L", "least_direct_gap_eV": 1.99, "least_direct_gap_at": "Γ", "band_gap_with_spin_orbit_eV": 1.35, "least_direct_gap_with_spin_orbit_eV": 1.96}, "ground_state": {"method": "r²SCAN", "program": "dft", "energy_above_hull_meV_per_atom": 0, "band_gap_eV": 1.08, "band_gap_with_spin_orbit_eV": 1.07, "magnetic_order": "none"}, "run_times": {"this_property": ["HSE06 single point (5 atoms, 144 k-points): 11 s on 16 vCPUs (AMD EPYC).", "HSE06 single point with band energies (5 atoms, 36 k-points, bands at 1 k-point): 5 s on 16 vCPUs (AMD EPYC 9R45).", "HSE06+SOC single point with band energies (5 atoms, 36 k-points, bands at 1 k-point): 2.1 min on 16 vCPUs (Intel Xeon 6975P-C).", "Together these used 37 vCPU-minutes."]}}